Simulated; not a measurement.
{"series": "Core levels after adsorption of water and the alcohols, ROH, on AlN(0001), with three F for every four top Al atoms", "what_changes": "the group R", "about": "These values are gathered from the members' own records, and the series may have further members that aren't given here. A pair of members is compared in the methods that have both. The methods disagree on it if two put it in opposite orders, each by more than any stated margin, and it's otherwise too close to tell if one is within that margin. Signs are counted likewise. A percentage is null where the mean size is within the margin. Agreement between methods doesn't show that they're right.", "quantities": [{"quantity": "O 1s binding energy from the clean face's vacuum level, in eV", "methods_and_checks": ["Plane-wave PAW DFT in VASP 6.6.1, as the difference of total energies with and without a core hole, corrected on a surface for the hole's periodic images. Each functional takes the same structure, which r²SCAN+rVV10 in our DFT code relaxed, mostly from a learned potential's proposal. Each element's binding energies are tied to one measured line, so the functionals' agreement on their size shows little, and it's their changes between members that test them. The runs have a frozen core, and on our test molecules r²SCAN's 2p shifts of Al, Si, P and S were on average 6 to 7% larger than all-electron PySCF's, by up to 0.6 eV, and some metals' were off by as large a share or more. A small shift whose initial- and final-state parts nearly cancel can be off by a larger one. A member with unlike atoms of an element gives the sort that its note names. Unless the quantity names an element, that atom can be of another element from one member to the next, as the one that binds comes first. Outside metals each face has its own zero, its vacuum level, so a change of binding energy between faces includes that of their potentials, and spectra wouldn't show it as it stands. Members can differ in their site and coverage, and their own records have the known errors."], "members": [{"member": "H2O", "note": "1s of O in H2O, bonded to 2 H, and to Al of the surface; its own record has a doubt; its sort is unchecked against measurements", "r²SCAN": 540.54, "HSE06": 540.56, "PBEsol": 540.39}, {"member": "MeOH", "note": "1s of O in MeOH, bonded to H and C, and to Al of the surface; its own record has a doubt; its sort is unchecked against measurements", "r²SCAN": 540.12, "HSE06": 540.13, "PBEsol": 540.09}, {"member": "EtOH", "note": "1s of O in EtOH, bonded to H and C, and to Al of the surface; its own record has a doubt; its sort is unchecked against measurements", "r²SCAN": 539.83, "HSE06": 539.85, "PBEsol": 539.8}], "agreement": {"margin": 0.1, "all methods": {"on_each_member's_sign": {"agree": 3, "disagree": 0}, "on_each_pair's_order": {"agree": 3, "disagree": 0}}, "HSE06 against r²SCAN": {"on_each_member's_sign": {"agree": 3, "disagree": 0}, "on_each_pair's_order": {"agree": 3, "disagree": 0}, "mean_difference": 0.0167, "mean_absolute_difference_as_percent_of_the_mean_size": 0.0, "mean_absolute_difference_in_changes_between_members_as_percent_of_their_mean_size": 1.4}, "PBEsol against r²SCAN": {"on_each_member's_sign": {"agree": 3, "disagree": 0}, "on_each_pair's_order": {"agree": 3, "disagree": 0}, "mean_difference": -0.07, "mean_absolute_difference_as_percent_of_the_mean_size": 0.0, "mean_absolute_difference_in_changes_between_members_as_percent_of_their_mean_size": 16.9}}}, {"quantity": "shift of the named atom's line from the free molecule's, in eV", "methods_and_checks": ["Plane-wave PAW DFT in VASP 6.6.1, as the difference of total energies with and without a core hole, corrected on a surface for the hole's periodic images. Each functional takes the same structure, which r²SCAN+rVV10 in our DFT code relaxed, mostly from a learned potential's proposal. Each element's binding energies are tied to one measured line, so the functionals' agreement on their size shows little, and it's their changes between members that test them. The runs have a frozen core, and on our test molecules r²SCAN's 2p shifts of Al, Si, P and S were on average 6 to 7% larger than all-electron PySCF's, by up to 0.6 eV, and some metals' were off by as large a share or more. A small shift whose initial- and final-state parts nearly cancel can be off by a larger one. A member with unlike atoms of an element gives the sort that its note names. Unless the quantity names an element, that atom can be of another element from one member to the next, as the one that binds comes first. Outside metals each face has its own zero, its vacuum level, so a change of binding energy between faces includes that of their potentials, and spectra wouldn't show it as it stands. Members can differ in their site and coverage, and their own records have the known errors."], "members": [{"member": "H2O", "note": "1s of O in H2O, bonded to 2 H, and to Al of the surface; counted from free H2O's O bonded to 2 H; its own record has a doubt; its sort is unchecked against measurements", "r²SCAN": 0.64, "HSE06": 0.66, "PBEsol": 0.49}, {"member": "MeOH", "note": "1s of O in MeOH, bonded to H and C, and to Al of the surface; counted from free MeOH's O bonded to H and C; its own record has a doubt; its sort is unchecked against measurements", "r²SCAN": 1.02, "HSE06": 1.03, "PBEsol": 0.91}, {"member": "EtOH", "note": "1s of O in EtOH, bonded to H and C, and to Al of the surface; counted from free EtOH's O bonded to H and C; its own record has a doubt; its sort is unchecked against measurements", "r²SCAN": 1.07, "HSE06": 1.09, "PBEsol": 0.96}], "agreement": {"margin": 0.1, "all methods": {"on_each_member's_sign": {"agree": 3, "disagree": 0}, "on_each_pair's_order": {"agree": 2, "disagree": 0, "too_close_to_tell": 1}}, "HSE06 against r²SCAN": {"on_each_member's_sign": {"agree": 3, "disagree": 0}, "on_each_pair's_order": {"agree": 2, "disagree": 0, "too_close_to_tell": 1}, "mean_difference": 0.0167, "mean_absolute_difference_as_percent_of_the_mean_size": 1.8, "mean_absolute_difference_in_changes_between_members_as_percent_of_their_mean_size": 2.3}, "PBEsol against r²SCAN": {"on_each_member's_sign": {"agree": 3, "disagree": 0}, "on_each_pair's_order": {"agree": 2, "disagree": 0, "too_close_to_tell": 1}, "mean_difference": -0.123, "mean_absolute_difference_as_percent_of_the_mean_size": 13.6, "mean_absolute_difference_in_changes_between_members_as_percent_of_their_mean_size": 9.3}}}, {"quantity": "shift from the substrate's own line, of a surface atom that the species has changed, in eV", "methods_and_checks": ["Plane-wave PAW DFT in VASP 6.6.1, as the difference of total energies with and without a core hole, corrected on a surface for the hole's periodic images. Each functional takes the same structure, which r²SCAN+rVV10 in our DFT code relaxed, mostly from a learned potential's proposal. Each element's binding energies are tied to one measured line, so the functionals' agreement on their size shows little, and it's their changes between members that test them. The runs have a frozen core, and on our test molecules r²SCAN's 2p shifts of Al, Si, P and S were on average 6 to 7% larger than all-electron PySCF's, by up to 0.6 eV, and some metals' were off by as large a share or more. A small shift whose initial- and final-state parts nearly cancel can be off by a larger one. A member with unlike atoms of an element gives the sort that its note names. Unless the quantity names an element, that atom can be of another element from one member to the next, as the one that binds comes first. Outside metals each face has its own zero, its vacuum level, so a change of binding energy between faces includes that of their potentials, and spectra wouldn't show it as it stands. Members can differ in their site and coverage, and their own records have the known errors."], "members": [{"member": "H2O", "note": "2p3/2 of surface Al bonded to 3 N, and to O of the species; its own record has a doubt; its sort is unchecked against measurements. Its polar slab has a field that, by a PBEsol test of one ending, lowers the top's lines against the substrate's own by roughly 0.55 eV, which can be most of a shift.", "r²SCAN": 0.29, "HSE06": 0.3, "PBEsol": 0.27}, {"member": "MeOH", "note": "2p3/2 of surface Al bonded to 3 N, and to O of the species; its own record has a doubt; its sort is unchecked against measurements. Its polar slab has a field that, by a PBEsol test of one ending, lowers the top's lines against the substrate's own by roughly 0.55 eV, which can be most of a shift.", "r²SCAN": 0.34, "HSE06": 0.35, "PBEsol": 0.32}, {"member": "EtOH", "note": "2p3/2 of surface Al bonded to 3 N, and to O of the species; its own record has a doubt; its sort is unchecked against measurements. Its polar slab has a field that, by a PBEsol test of one ending, lowers the top's lines against the substrate's own by roughly 0.55 eV, which can be most of a shift.", "r²SCAN": 0.29, "HSE06": 0.3, "PBEsol": 0.27}], "agreement": {"margin": 0.1, "all methods": {"on_each_member's_sign": {"agree": 3, "disagree": 0}, "on_each_pair's_order": {"agree": 0, "disagree": 0, "too_close_to_tell": 3}}, "HSE06 against r²SCAN": {"on_each_member's_sign": {"agree": 3, "disagree": 0}, "on_each_pair's_order": {"agree": 0, "disagree": 0, "too_close_to_tell": 3}, "mean_difference": 0.01, "mean_absolute_difference_as_percent_of_the_mean_size": 3.3, "mean_absolute_difference_in_changes_between_members_as_percent_of_their_mean_size": null}, "PBEsol against r²SCAN": {"on_each_member's_sign": {"agree": 3, "disagree": 0}, "on_each_pair's_order": {"agree": 0, "disagree": 0, "too_close_to_tell": 3}, "mean_difference": -0.02, "mean_absolute_difference_as_percent_of_the_mean_size": 6.5, "mean_absolute_difference_in_changes_between_members_as_percent_of_their_mean_size": null}}}, {"quantity": "C 1s binding energy from the clean face's vacuum level, in eV", "methods_and_checks": ["Plane-wave PAW DFT in VASP 6.6.1, as the difference of total energies with and without a core hole, corrected on a surface for the hole's periodic images. Each functional takes the same structure, which r²SCAN+rVV10 in our DFT code relaxed, mostly from a learned potential's proposal. Each element's binding energies are tied to one measured line, so the functionals' agreement on their size shows little, and it's their changes between members that test them. The runs have a frozen core, and on our test molecules r²SCAN's 2p shifts of Al, Si, P and S were on average 6 to 7% larger than all-electron PySCF's, by up to 0.6 eV, and some metals' were off by as large a share or more. A small shift whose initial- and final-state parts nearly cancel can be off by a larger one. A member with unlike atoms of an element gives the sort that its note names. Unless the quantity names an element, that atom can be of another element from one member to the next, as the one that binds comes first. Outside metals each face has its own zero, its vacuum level, so a change of binding energy between faces includes that of their potentials, and spectra wouldn't show it as it stands. Members can differ in their site and coverage, and their own records have the known errors."], "members": [{"member": "MeOH", "note": "1s of C in MeOH, bonded to 3 H and O; its own record has a doubt; its sort is unchecked against measurements", "r²SCAN": 292.71, "HSE06": 292.78, "PBEsol": 292.6}, {"member": "EtOH", "note": "1s of C in EtOH, bonded to 2 H, O and C; its own record has a doubt; its sort is unchecked against measurements", "r²SCAN": 292.63, "HSE06": 292.72, "PBEsol": 292.56}], "agreement": {"margin": 0.1, "all methods": {"on_each_member's_sign": {"agree": 2, "disagree": 0}, "on_each_pair's_order": {"agree": 0, "disagree": 0, "too_close_to_tell": 1}}, "HSE06 against r²SCAN": {"on_each_member's_sign": {"agree": 2, "disagree": 0}, "on_each_pair's_order": {"agree": 0, "disagree": 0, "too_close_to_tell": 1}, "mean_difference": 0.08, "mean_absolute_difference_as_percent_of_the_mean_size": 0.0, "mean_absolute_difference_in_changes_between_members_as_percent_of_their_mean_size": null}, "PBEsol against r²SCAN": {"on_each_member's_sign": {"agree": 2, "disagree": 0}, "on_each_pair's_order": {"agree": 0, "disagree": 0, "too_close_to_tell": 1}, "mean_difference": -0.09, "mean_absolute_difference_as_percent_of_the_mean_size": 0.0, "mean_absolute_difference_in_changes_between_members_as_percent_of_their_mean_size": null}}}]}